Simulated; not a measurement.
{"formula": "AgInSeS", "space_group": "Cc", "property": "self-trapping of a carrier as a small polaron", "of": {"carrier": "electron"}, "method": {"name": "r²SCAN+rVV10 supercell at one k-point, searched from several distortions in PBEsol, with the carrier's self-interaction avoided by taking its energy from an orbital of the distorted, neutral cell and its forces from a run with a twentieth of it", "program": "VASP 6.6.1, with our DFT code for the permittivities", "known_error": "In 34 cases in oxides and halides, of which only three were free holes, it agreed with measurement on whether a carrier traps itself."}, "notes": ["A starting distortion around a single atom was calculated for In, and for no other element.", "The remaining notes are on the crystal's structure and ground state.", "r²SCAN+rVV10 puts Cu's and Ag's filled d levels too high, so such a compound's gap is typically 0.6 to 1.1 eV too narrow, and can close."], "structure": {"cell": {"a": 8.453, "b": 8.481, "c": 7.111, "beta": 126.01}, "sites": [["Ag", "4a", 0, 0.1519, 0], ["In", "4a", 0.0113, 0.3753, 0.504], ["Se", "4a", 0.1328, 0.1187, 0.746], ["S", "4a", 0.1329, 0.3884, 0.2602]], "relaxed_in": "r²SCAN+rVV10", "starting_structure": "a calculated one from the Open Quantum Materials Database"}, "values": {"trapping_energy_eV": 0.0}, "ground_state": {"method": "r²SCAN+rVV10", "program": "our DFT code", "energy_above_hull_meV_per_atom": 5, "magnetic_order": "none"}, "notes_on_the_results": {"notes": ["The supercell has 48 atoms, and its images lie 11.1 Å apart. In that cell, at one mean-value k-point, away from Γ, VASP relaxed two starting distortions with PBEsol, in which none bound the electron, and then the likeliest of them with r²SCAN+rVV10. In r²SCAN+rVV10, at that k-point, the undistorted cell's lowest empty orbital is 30% on Se, 28% on In, 27% on S and 16% on Ag, counting only what lies within spheres about the atoms, which would miss much of it if it is s-like.", "No self-trapped electron was found. From the likeliest starting structure it spread too far to count as localised in both functionals, even when the forces that it exerts on the atoms were artificially increased. So the trapping energy is given as 0. A large polaron, wider than the cell, isn't ruled out."]}, "run_times": {"this_property": ["Our DFT code, r²SCAN single point, 2 runs (8 atoms): 11 s (48 k-points) and 23 s (200 k-points) on 4 vCPUs (AMD EPYC).", "Our DFT code, r²SCAN single point with band energies (8 atoms, 120 k-points, bands at 172 k-points): 20 s on 16 vCPUs (AMD EPYC).", "Our DFT code, r²SCAN single point with band energies (8 atoms, 120 k-points, bands at 5 k-points): 19 s on 4 vCPUs (AMD EPYC).", "Our DFT code, r²SCAN DFPT Γ-point phonons, permittivity and Born charges with their ground state (8 atoms, 200 k-points, further k-points of its own for the field's response): 2.6 min on 16 vCPUs (AMD EPYC).", "pydefect, finite-size charge corrections: 2 s on 4 vCPUs (AMD EPYC)."]}}